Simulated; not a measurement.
{"formula": "LiBiSn2Se4", "space_group": "P2/m", "property": "band gap", "method": {"name": "HSE06, without phonons or spin–orbit coupling, but for the values that name the coupling", "program": "dft", "known_error": "In our tests HSE06 closed several narrow gaps, of up to 0.3 eV, and an optical one of 0.75 eV. A zero can also be false where the real crystal has a lower symmetry."}, "notes": ["The calculation keeps the crystal's symmetry, so it could miss a gap that needs orbitals or charges to order, or atoms to pair.", "The change that spin–orbit coupling makes to the gap is from HSE06 made self-consistent with it.", "A gap that the coupling opens usually lies between inverted bands."], "caution": "The crystal's structure or ground state is in some doubt; see the notes after the results.", "values": {"band_gap_eV": 0.0, "band_gap_with_spin_orbit_eV": 0.14}, "structure": {"cell": {"a": 7.157, "b": 4.184, "c": 7.166, "beta": 108.84}, "sites": [["Li", "1a", 0, 0, 0], ["Bi", "1e", 0.5, 0.5, 0], ["Sn", "1f", 0, 0.5, 0.5], ["Sn", "1g", 0.5, 0, 0.5], ["Se", "2m", 0.2403, 0, 0.759], ["Se", "2n", 0.2398, 0.5, 0.241]], "relaxed_in": "r²SCAN+rVV10", "starting_structure": "a calculated one from the Alexandria database"}, "ground_state": {"method": "r²SCAN+rVV10", "program": "dft", "energy_above_hull_meV_per_atom": 45, "band_gap_eV": 0.0, "band_gap_with_spin_orbit_eV": 0.0, "magnetic_order": "none"}, "notes_on_the_results": {"notes": ["The bands touch, cross or nearly do, so any gap is under 0.05 eV.", "The band edges aren't followed once the gap has closed, so how far the bands overlap or have crossed is unknown.", "The remaining notes are on the crystal's structure and ground state.", "The ground state's bands, in r²SCAN+rVV10, touch or overlap only slightly, and that functional can close a real gap."]}, "run_times": {"this_property": ["HSE06 single point with band energies (8 atoms, 80 k-points, bands at 7 k-points): 30 s on 16 vCPUs (Intel Xeon).", "HSE06+SOC single point with band energies, 5 runs (8 atoms, 80 k-points): from 1.8 min (bands at 15 k-points) to 2.9 min (bands at 4 k-points) on 32 vCPUs (Intel Xeon), summing to 11 min.", "Together these used 6.2 vCPU-hours."]}}